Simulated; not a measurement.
{"step": "SiCl2OCH3* → SiClOCH3* + Cl*", "face": "TaSi₂(10-12)", "about": "Part of a network of reactions for the thermal atomic layer deposition of TaSi2 on itself. The slab was cut from the crystal at rev-vdW-DF2's lattice (a = 4.800, c = 6.586 Å), and is 7.6 Å thick, with its lowest 52% of atoms held and Si outermost. In rev-vdW-DF2 it had the lowest surface energy of 24 endings of 6 low-index faces that aren't polar, each in its smallest cell, at chemical potentials midway between those of the film's equilibria with its two neighbouring solids. In rev-vdW-DF2's tests of this slab with Cl, CO and an adatom, a finer k-mesh than the energies' moved an energy of adsorption by up to 0.009 eV (0.6%), a wider cell (where the site was the same) by 0.01 eV (0.7%), and more held layers by 0.06 eV (3.8%), where the percentages are of those energies' mean size.", "method": "Plane-wave PAW DFT in our DFT code. rev-vdW-DF2 made the structures and vibrations, from starts that learned potentials proposed, and r²SCAN+rVV10, optB88-vdW and RPBE are single points on those structures. optB88-vdW is close kin to rev-vdW-DF2, so their agreement shows little, and RPBE has no dispersion, so it binds large fragments too weakly. A star marks what is adsorbed. Each fragment is alone in its cell on a clean face, where a film that grows is crowded and rough. Energies are electronic, with no zero-point energy unless they say so. The slab is Ta27Si60, with its lowest 45 atoms held, in a cell of 1.53 nm² by 25 Å, with a dipole correction. Its k-mesh is 2×2 shifted for structures and 3×3 shifted for energies, which are extrapolated from a Gaussian smearing of 0.2 eV. Each energy had a search for lower electronic states. rev-vdW-DF2's also tested for a magnet, and the other methods have spin only where it found one. Wavenumbers are with the slab held still, so by the reduced mass the stretch of a bond to one of its atoms is too low, by up to about half where that atom is much the lighter. Reactants and products are each at their lowest found, and apart, from runs that aren't among those timed here. Atoms count as bonded within 1.22 times the sum of their covalent radii plus 0.1 Å, and hollows of different stacking aren't told apart.", "search": "The learned potential PET-MAD began 18 scans and 40 guesses with the bonds half made, and refined the lowest, which it also tried at 24 other places. Another learned potential climbed from 32 copies of the lowest tops. DFT tried 3 of the lowest paths, and a lower one may exist. Moves between sites and conformers are taken to be faster than the step. One calculator jumped between all these structures, which is the likely cause of any warning on its trajectory's energy.", "known_errors": ["Against 15 barriers of small molecules on Ru, Rh, Ir and NiAl, derived from measurements (three are those of functionals that match molecular beams, one of them RPBE), the mean absolute error was 0.41 eV (46% of the mean size) in rev-vdW-DF2, 0.50 (55%) in r²SCAN+rVV10, 0.35 (39%) in optB88-vdW and 0.16 (18%) in RPBE. On average rev-vdW-DF2 put the 7 from the gas 0.56 eV (77%) too low, the 5 splittings on the surface 0.29 eV (31%) too low and the 3 recombinations 0.28 eV (22%) too high. In rev-vdW-DF2, 29 differences between them of over 0.2 eV (0.87 on average) were 58% off, and 86% had the right sign. So rev-vdW-DF2 missed our pass mark (0.2 eV and 25%, with differences under 50% off and 85% right in sign). RPBE met it. Trends between faces are barely tested. No measured case had a halogen, a precursor or a large ligand, or was on Mo or a silicide.", "A random 162 steps were searched again on PET-MAD alone, about three times as hard and from another seed. In rev-vdW-DF2 its top was over 0.1 eV lower (about 14% of a typical barrier) in 24, and that much higher in 11. Only 10 of the lower ones were converged saddles that lead to the products, and those were at most 0.5 eV lower.", "As a test of the program alone, VASP made r²SCAN+rVV10 single points on the same structures for 1099 steps of smaller fragments without spin. Its barriers differed from our DFT code's by a mean 0.004 eV (0.6% of their mean size), and by at most 0.03."], "outcome": "The top is a saddle that was converged on DFT's forces, with a negative curvature along its mode. DFT relaxations from its two sides gave the structures before and after it. Those could stop at 0.05 eV/Å, so either may be a shelf and no true minimum.", "top_above_the_reactants_eV": {"rev-vdW-DF2": 0.42, "r²SCAN+rVV10": 0.53, "optB88-vdW": 0.41, "RPBE": 0.78, "range": "0.37 eV, 69% of their mean size (0.12 eV without RPBE)"}, "reaction_energy_eV": {"rev-vdW-DF2": 0.03, "r²SCAN+rVV10": 0.05, "optB88-vdW": 0.15, "RPBE": 0.33, "range": "0.30 eV, 214% of their mean size (0.12 eV without RPBE)", "signs": "too near zero to tell"}, "rates": {"about": "By transition-state theory, at kT/h over the highest in free energy of the top and the two sides, with no tunnelling, diffusion or count of equivalent paths. Where two fragments meet, a constant is per site, and is to be multiplied by both coverages. The adsorbate's atoms vibrate harmonically on a rigid slab, with imaginary modes and those under 50 cm⁻¹ raised to that, which understates the entropy of what is loosely bound.", "°C": [200, 300, 400], "forward": {"rev-vdW-DF2_zero_point_change_to_the_top_eV": 0.0, "rev-vdW-DF2_prefactor_over_the_top_at_300_°C_per_s": "4.8e+11", "log10_rate_constant_per_s": {"rev-vdW-DF2": [7.2, 8.0, 8.5], "r²SCAN+rVV10": [6.0, 7.0, 7.7], "optB88-vdW": [7.4, 8.1, 8.6], "RPBE": [3.4, 4.9, 5.9], "range": [4.0, 3.2, 2.7], "range_without_RPBE": [1.4, 1.1, 0.9]}}, "backward": {"rev-vdW-DF2_zero_point_change_to_the_top_eV": 0.01, "rev-vdW-DF2_prefactor_over_the_top_at_300_°C_per_s": "1.7e+12", "log10_rate_constant_per_s": {"rev-vdW-DF2": [7.9, 8.6, 9.2], "r²SCAN+rVV10": [7.0, 7.9, 8.6], "optB88-vdW": [9.3, 9.8, 10.2], "RPBE": [7.4, 8.2, 8.8], "range": [2.3, 1.9, 1.6], "range_without_RPBE": [2.3, 1.9, 1.6]}}}, "in_rev-vdW-DF2": {"apart": {"SiCl2OCH3*": "O to 1 Si; Si to 1 Si and 1 Ta", "SiClOCH3*": "O to 1 Si; Si to 2 Si and 2 Ta", "Cl*": "Cl to 1 Si and 1 Ta"}, "along_the_path": {"before": {"eV_against_the_top_on_the_structures_mesh": -0.06, "parting_Si6–Cl8_Å": 2.17, "bonded": "O to 1 Ta; Si to 1 Si and 2 Ta"}, "top": {"eV_against_the_top_on_the_structures_mesh": 0.0, "parting_Si6–Cl8_Å": 2.58, "bonded": "O to 1 Ta; Si to 1 Si and 2 Ta; Cl to 1 Si"}, "after": {"eV_against_the_top_on_the_structures_mesh": -0.12, "parting_Si6–Cl8_Å": 3.48, "bonded": "O to 1 Ta; Si to 1 Si and 2 Ta; Cl to 1 Si"}}, "at_the_top": {"bonds_to_the_slab_Å": {"O5–Ta(s)": [2.28], "Si6–Ta(s)": [2.51, 2.97], "Si6–Si(s)": [2.88], "Cl8–Si(s)": [2.29]}, "own_bonds_Å": {"C1–H2": 1.1, "C1–H3": 1.1, "C1–H4": 1.1, "C1–O5": 1.45, "O5–Si6": 1.71, "Si6–Cl7": 2.09, "Si6–Cl8": 2.58}, "bader_charge_e": -0.86, "bader_charges_e": {"C1": 0.43, "H2": 0.05, "H3": 0.04, "H4": 0.03, "O5": -1.37, "Si6": 1.38, "Cl7": -0.74, "Cl8": -0.67}, "work_function_eV": {"clean": 4.94, "with_it": 4.77}, "d_band_centre_of_the_bonded_atoms_when_clean_eV": 0.59, "largest_move_of_a_slab_atom_Å": 1.39, "wavenumbers_cm-1": "68i 65 83 94 133 139 160 187 200 223 251 272 405 516 634 973 1123 1149 1409 1421 1428 2936 3021 3045", "structure_Å": "C1 0.00 0.00 2.18; H2 -0.75 -0.05 2.97; H3 0.78 0.73 2.42; H4 0.44 -0.99 2.01; O5 -0.65 0.38 0.94; Si6 -1.89 1.54 0.78; Cl7 -1.61 2.81 2.41; Cl8 -3.42 -0.06 2.10; Ta(s) 0.24 0.73 -1.13; Ta(s) -2.89 1.84 -1.50; Si(s) -3.55 -0.64 -0.10"}}, "notes_on_the_results": {"doubts": ["The top moves an atom of the slab by 1.39 Å, so it doesn't simply lie on the face as that was cut."]}, "run_times": ["a search for a fragment's poses with the learned potential PET-MAD (95 atoms): 547 s on 16 vCPUs (AMD EPYC).", "a search for a step's saddles with the learned potential PET-MAD (95 atoms): 541 s on 16 vCPUs (Intel Xeon).", "rev-vdW-DF2 search for a saddle and its ends in our DFT code, with the learned potential PET-MAD choosing the steps (95 atoms): 901 s on 16 vCPUs (AMD EPYC).", "rev-vdW-DF2 relaxation of a slab in our DFT code (87 atoms): 36 s on 16 vCPUs (AMD EPYC).", "rev-vdW-DF2 single point on a slab in our DFT code, with a search for lower electronic states, 3 runs (87 to 95 atoms): 24 to 337 s each on 16 vCPUs (AMD EPYC).", "r²SCAN+rVV10 single point on a slab in our DFT code, with a search for lower electronic states, 2 runs (87 to 95 atoms): 135 to 234 s each on 16 vCPUs (AMD EPYC).", "optB88-vdW single point on a slab in our DFT code, with a search for lower electronic states, 2 runs (87 to 95 atoms): 43 to 82 s each on 16 vCPUs (AMD EPYC).", "RPBE single point on a slab in our DFT code, with a search for lower electronic states, 2 runs (87 to 95 atoms): 48 to 156 s each on 16 vCPUs (AMD EPYC, Intel Xeon).", "searches for saddles and their ends with a learned potential, and not DFT (95 atoms): 7 s on one shared H100.", "rev-vdW-DF2 force constants of an adsorbate by finite differences in our DFT code, 2 runs (95 atoms): 1,591 to 2,074 s each on 16 vCPUs (Intel Xeon)."]}